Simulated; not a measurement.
{"formula": "Cs2HF", "space_group": "R-3m", "property": "band gap", "method": {"name": "HSE06, without phonons or spin–orbit coupling, but for the values that name the coupling", "program": "dft"}, "notes": ["HSE06's band edges were sought on its k-mesh, at points where the ground state's bands lie at or near their edges, and where its own levels pointed to a narrower gap. So a place that symmetry doesn't fix is usually taken from those bands, and is only rough.", "Coordinates of k are in the reciprocal axes of the conventional cell."], "values": {"band_gap_eV": 4.37, "gap_type": "indirect", "valence_top_at": "near k = (0.3, 0.3, 1.4)", "conduction_bottom_at": "zone-boundary point k = (0, 0, 1.5)", "least_direct_gap_eV": 4.58, "least_direct_gap_at": "zone-boundary point k = (0, 0, 1.5)", "band_gap_with_spin_orbit_eV": 4.37}, "structure": {"cell": {"a": 4.302, "c": 21.257}, "sites": [["Cs", "6c", 0, 0, 0.2453], ["H", "3a", 0, 0, 0], ["F", "3b", 0, 0, 0.5]], "relaxed_in": "r²SCAN+rVV10", "starting_structure": "a calculated one from the Alexandria database"}, "ground_state": {"method": "r²SCAN+rVV10", "program": "dft", "energy_above_hull_meV_per_atom": 7, "band_gap_eV": 3.67, "magnetic_order": "none"}, "notes_on_the_results": {"notes": ["Spin–orbit coupling doesn't change the gap in r²SCAN on this structure, and so is taken not to change HSE06's."], "on_the_method": {"known_error": "In our tests on ten ionic halides to which it gave 4 to 6 eV, HSE06 was 1.1 to 2.6 eV narrower than the measured band gap."}}, "run_times": {"this_property": ["HSE06 single point with band energies (4 atoms, 49 k-points, bands at 7 k-points): 8 s on 16 vCPUs (Intel Xeon).", "r²SCAN single point, 2 runs (4 atoms): 3 s (108 k-points) and 7 s (392 k-points) on 4 vCPUs.", "r²SCAN single point with band energies, 2 runs (4 atoms, 108 k-points): 3 s (bands at 53 k-points) and 4 s (bands at 69 k-points) on 4 vCPUs (AMD EPYC).", "r²SCAN+SOC single point with band energies (4 atoms, 108 k-points, with a search for the band edges over many further k-points): 6 s on 16 vCPUs (Intel Xeon).", "Together these used 4.9 vCPU-minutes.", "Of these, the runs added for a study of the band edges with spin–orbit coupling (methods run: r²SCAN, r²SCAN+SOC) used 2.7 vCPU-minutes.", "A calculation may also rest on runs that weren't added for it."]}}